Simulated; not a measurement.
{"material": "amorphous Lu₂Si₂O₇ on 4H-SiC", "family": "amorphous insulators on GaN and silicon carbide", "design": {"channel": "4H-SiC", "host": "Si", "guest": "Lu", "share": 0.5, "nitrogen": 0}, "what": "one periodic stack of amorphous Lu₂Si₂O₇ and 4H-SiC(0001), with two interfaces", "formula": "Lu18C120H24O75Si138", "method": "Quenched from the melt with the learned potential PET-MAD, and partly relaxed in r²SCAN with the channel's inner planes held. The barriers use this stack's line-up, HSE06 edges for the channel, and dielectric-dependent PBE0 edges for the vibrating glass. The channel is two mirrored halves, whose backs are capped with hydrogen and face each other across a gap.", "check_against_measurements": {"summary": "Barriers for holes were compared with 18 photoemission values from three groups, mostly of simple oxides on GaN. A change of insulator within one group's values was 0.63 eV off, against 1.03 eV for predicting no change, but among the metal oxides alone it was hardly better than predicting no change. Barriers for electrons failed the same check (1.6 eV off, no better than no change), and oxynitrides, the interface's own dipole and the other properties are unchecked.", "properties": {"barrier for holes": {"bar": "missed, with an error in a change of 0.63 eV, where 0.5 was allowed and predicting no change gives 1.03", "least_change_taken_as_resolved": "0.65 eV"}}, "failed": {"barrier for electrons": "an error in a change of 1.63 eV, against a bar of 0.50 and 1.60 for predicting no change"}}, "known_limit": "Against 12 measured cases on GaN and SiC, ten of this method's conduction edges were within about 0.8 eV, as often high as low. MgO's was about 3 eV too low, and that of an oxide of Al and Ti 1.5 eV too high. So a change in the barrier for electrons between insulators was no better than predicting none.", "caveats": ["By our own rule, a cell is partly crystallised if its cations' strongest Bragg peak is over half a perfect crystal's. Glassy ones have 0.15 to 0.4 of it, and some lie between.", "The hybrid's gaps of these glasses can miss those of real films by about 2 eV either way. Silica's is 9.9 eV against a measured 8.9 (Afanas'ev and Stesmans, 2000), and MgO's barriers on GaN are 2.3 eV for holes and 0.1 for electrons, against a measured 1.2 and 2.8 (Supardan and colleagues, 2019)."], "against_photoemission": "This very pair wasn't compared. In the check's SiO₂ on 4H-SiC, the insulator's conduction edge over the channel's valence edge is 0.13 eV above one group's measured value, and the barrier for holes is 0.88 eV above one group's measured value. This design may miss by another amount.", "quench_ps": 13.8, "partly_crystallised": false, "strongest_bragg_peak_of_the_cations": 0.246, "barriers_ev": {"electrons": 0.994, "holes": 3.286}, "r2scan_gap_at_one_k_point_ev": 2.271, "largest_force_left_ev_angstrom": 0.138, "structure_from_learned_potential": {"lattice_angstrom": [[9.228, 5.328, 0.0], [-9.228, 5.328, 0.0], [0.0, 0.0, 45.239]], "sites_fractional": [["Si", 0.9983, 0.5015, 0.605], ["Si", 0.1592, 0.8292, 0.6043], ["Si", 0.9976, 0.0024, 0.6083], ["Si", 0.1667, 0.3379, 0.6057], ["Si", 0.3337, 0.6797, 0.6059], ["Si", 0.3321, 0.1621, 0.6049], ["Si", 0.4952, 0.4959, 0.6058], ["Si", 0.6659, 0.8371, 0.6058], ["Si", 0.5049, 0.0085, 0.6046], ["Si", 0.6728, 0.3359, 0.6057], ["Si", 0.8263, 0.6658, 0.6073], ["Si", 0.8383, 0.167, 0.604], ["C", 0.1643, 0.6664, 0.5908], ["C", 0.3314, 0.9968, 0.5914], ["C", 0.1668, 0.1689, 0.5932], ["C", 0.3336, 0.5066, 0.5934], ["C", 0.5011, 0.8398, 0.5917], ["C", 0.5005, 0.3317, 0.5924], ["C", 0.6608, 0.6646, 0.5925], ["C", 0.8347, 0.9995, 0.591], ["C", 0.6711, 0.1704, 0.591], ["C", 0.8336, 0.504, 0.5918], ["C", 0.9948, 0.8343, 0.593], ["C", 0.0028, 0.3372, 0.5913], ["Si", 0.1662, 0.6664, 0.5496], ["Si", 0.333, 0.9991, 0.5497], ["Si", 0.166, 0.1666, 0.5506], ["Si", 0.3335, 0.5016, 0.5505], ["Si", 0.5004, 0.8346, 0.55], ["Si", 0.5004, 0.3332, 0.5502], ["Si", 0.6656, 0.6661, 0.5505], ["Si", 0.8338, 0.9994, 0.55], ["Si", 0.6674, 0.1672, 0.5497], ["Si", 0.8334, 0.501, 0.5502], ["Si", 0.9983, 0.8334, 0.5507], ["Si", 0.0008, 0.3342, 0.5498], ["C", 0.1667, 0.5, 0.5363], ["C", 0.3333, 0.8333, 0.5363], ["C", 0.1667, 1.0, 0.5363], ["C", 0.3333, 0.3333, 0.5363], ["C", 0.5, 0.6667, 0.5363], ["C", 0.5, 0.1667, 0.5363], ["C", 0.6667, 0.5, 0.5363], ["C", 0.8333, 0.8333, 0.5363], ["C", 0.6667, 1.0, 0.5363], ["C", 0.8333, 0.3333, 0.5363], ["C", 0.0, 0.6667, 0.5363], ["C", 0.0, 0.1667, 0.5363], ["Si", 0.1667, 0.5, 0.4945], ["Si", 0.3333, 0.8333, 0.4945], ["Si", 0.1667, 1.0, 0.4945], ["Si", 0.3333, 0.3333, 0.4945], ["Si", 0.5, 0.6667, 0.4945], ["Si", 0.5, 0.1667, 0.4945], ["Si", 0.6667, 0.5, 0.4945], ["Si", 0.8333, 0.8333, 0.4945], ["Si", 0.6667, 1.0, 0.4945], ["Si", 0.8333, 0.3333, 0.4945], ["Si", 0.0, 0.6667, 0.4945], ["Si", 0.0, 0.1667, 0.4945], ["C", 0.1667, 0.6667, 0.4805], ["C", 0.3333, 0.0, 0.4805], ["C", 0.1667, 0.1667, 0.4805], ["C", 0.3333, 0.5, 0.4805], ["C", 0.5, 0.8333, 0.4805], ["C", 0.5, 0.3333, 0.4805], ["C", 0.6667, 0.6667, 0.4805], ["C", 0.8333, 0.0, 0.4805], ["C", 0.6667, 0.1667, 0.4805], ["C", 0.8333, 0.5, 0.4805], ["C", 0.0, 0.8333, 0.4805], ["C", 0.0, 0.3333, 0.4805], ["Si", 0.1667, 0.6667, 0.4388], ["Si", 0.3333, 0.0, 0.4388], ["Si", 0.1667, 0.1667, 0.4388], ["Si", 0.3333, 0.5, 0.4388], ["Si", 0.5, 0.8333, 0.4388], ["Si", 0.5, 0.3333, 0.4388], ["Si", 0.6667, 0.6667, 0.4388], ["Si", 0.8333, 0.0, 0.4388], ["Si", 0.6667, 0.1667, 0.4388], ["Si", 0.8333, 0.5, 0.4388], ["Si", 0.0, 0.8333, 0.4388], ["Si", 0.0, 0.3333, 0.4388], ["C", 1.0, 0.5, 0.425], ["C", 0.1667, 0.8333, 0.425], ["C", 0.0, 0.0, 0.425], ["C", 0.1667, 0.3333, 0.425], ["C", 0.3333, 0.6667, 0.425], ["C", 0.3333, 0.1667, 0.425], ["C", 0.5, 0.5, 0.425], ["C", 0.6667, 0.8333, 0.425], ["C", 0.5, 1.0, 0.425], ["C", 0.6667, 0.3333, 0.425], ["C", 0.8333, 0.6667, 0.425], ["C", 0.8333, 0.1667, 0.425], ["Si", 1.0, 0.5, 0.3831], ["Si", 0.1667, 0.8333, 0.3831], ["Si", 0.0, 0.0, 0.3831], ["Si", 0.1667, 0.3333, 0.3831], ["Si", 0.3333, 0.6667, 0.3831], ["Si", 0.3333, 0.1667, 0.3831], ["Si", 0.5, 0.5, 0.3831], ["Si", 0.6667, 0.8333, 0.3831], ["Si", 0.5, 1.0, 0.3831], ["Si", 0.6667, 0.3333, 0.3831], ["Si", 0.8333, 0.6667, 0.3831], ["Si", 0.8333, 0.1667, 0.3831], ["C", 0.1667, 0.6667, 0.3692], ["C", 0.3333, 0.0, 0.3692], ["C", 0.1667, 0.1667, 0.3692], ["C", 0.3333, 0.5, 0.3692], ["C", 0.5, 0.8333, 0.3692], ["C", 0.5, 0.3333, 0.3692], ["C", 0.6667, 0.6667, 0.3692], ["C", 0.8333, 0.0, 0.3692], ["C", 0.6667, 0.1667, 0.3692], ["C", 0.8333, 0.5, 0.3692], ["C", 0.0, 0.8333, 0.3692], ["C", 0.0, 0.3333, 0.3692], ["H", 0.1667, 0.6667, 0.3455], ["H", 0.3333, 0.0, 0.3455], ["H", 0.1667, 0.1667, 0.3455], ["H", 0.3333, 0.5, 0.3455], ["H", 0.5, 0.8333, 0.3455], ["H", 0.5, 0.3333, 0.3455], ["H", 0.6667, 0.6667, 0.3455], ["H", 0.8333, 0.0, 0.3455], ["H", 0.6667, 0.1667, 0.3455], ["H", 0.8333, 0.5, 0.3455], ["H", 0.0, 0.8333, 0.3455], ["H", 0.0, 0.3333, 0.3455], ["Si", 0.9992, 0.5011, 0.9995], ["Si", 0.1611, 0.8331, 0.9993], ["Si", 0.9972, 0.0024, 0.998], ["Si", 0.1696, 0.3356, 0.9998], ["Si", 0.3317, 0.6665, 0.0022], ["Si", 0.3305, 0.1688, 0.9996], ["Si", 0.5036, 0.5079, 0.9999], ["Si", 0.6653, 0.8381, 0.9996], ["Si", 0.4972, 0.0004, 0.001], ["Si", 0.6657, 0.3357, 0.9985], ["Si", 0.8327, 0.6703, 0.9993], ["Si", 0.8363, 0.1726, 0.9995], ["C", 0.1649, 0.6684, 0.0138], ["C", 0.3306, 0.0013, 0.0132], ["C", 0.1645, 0.1672, 0.0136], ["C", 0.334, 0.5017, 0.0146], ["C", 0.4991, 0.8348, 0.0149], ["C", 0.4995, 0.336, 0.013], ["C", 0.668, 0.6734, 0.0137], ["C", 0.8319, 0.0027, 0.0129], ["C", 0.6658, 0.1688, 0.0129], ["C", 0.8319, 0.5009, 0.0133], ["C", 0.9985, 0.8368, 0.0138], ["C", 0.0026, 0.3368, 0.0138], ["Si", 0.1659, 0.6669, 0.0557], ["Si", 0.3324, 0.0001, 0.0554], ["Si", 0.1661, 0.1665, 0.0553], ["Si", 0.3333, 0.4999, 0.0559], ["Si", 0.5002, 0.8335, 0.0562], ["Si", 0.5, 0.3337, 0.0551], ["Si", 0.6671, 0.6683, 0.0554], ["Si", 0.8332, 0.0001, 0.0551], ["Si", 0.6666, 0.1674, 0.0552], ["Si", 0.8329, 0.4999, 0.0552], ["Si", 0.9998, 0.8342, 0.0553], ["Si", 0.0007, 0.334, 0.0555], ["C", 0.1667, 0.5, 0.0695], ["C", 0.3333, 0.8333, 0.0695], ["C", 0.1667, 1.0, 0.0695], ["C", 0.3333, 0.3333, 0.0695], ["C", 0.5, 0.6667, 0.0695], ["C", 0.5, 0.1667, 0.0695], ["C", 0.6667, 0.5, 0.0695], ["C", 0.8333, 0.8333, 0.0695], ["C", 0.6667, 1.0, 0.0695], ["C", 0.8333, 0.3333, 0.0695], ["C", 0.0, 0.6667, 0.0695], ["C", 0.0, 0.1667, 0.0695], ["Si", 0.1667, 0.5, 0.1113], ["Si", 0.3333, 0.8333, 0.1113], ["Si", 0.1667, 1.0, 0.1113], ["Si", 0.3333, 0.3333, 0.1113], ["Si", 0.5, 0.6667, 0.1113], ["Si", 0.5, 0.1667, 0.1113], ["Si", 0.6667, 0.5, 0.1113], ["Si", 0.8333, 0.8333, 0.1113], ["Si", 0.6667, 1.0, 0.1113], ["Si", 0.8333, 0.3333, 0.1113], ["Si", 0.0, 0.6667, 0.1113], ["Si", 0.0, 0.1667, 0.1113], ["C", 0.1667, 0.6667, 0.1253], ["C", 0.3333, 0.0, 0.1253], ["C", 0.1667, 0.1667, 0.1253], ["C", 0.3333, 0.5, 0.1253], ["C", 0.5, 0.8333, 0.1253], ["C", 0.5, 0.3333, 0.1253], ["C", 0.6667, 0.6667, 0.1253], ["C", 0.8333, 0.0, 0.1253], ["C", 0.6667, 0.1667, 0.1253], ["C", 0.8333, 0.5, 0.1253], ["C", 0.0, 0.8333, 0.1253], ["C", 0.0, 0.3333, 0.1253], ["Si", 0.1667, 0.6667, 0.167], ["Si", 0.3333, 0.0, 0.167], ["Si", 0.1667, 0.1667, 0.167], ["Si", 0.3333, 0.5, 0.167], ["Si", 0.5, 0.8333, 0.167], ["Si", 0.5, 0.3333, 0.167], ["Si", 0.6667, 0.6667, 0.167], ["Si", 0.8333, 0.0, 0.167], ["Si", 0.6667, 0.1667, 0.167], ["Si", 0.8333, 0.5, 0.167], ["Si", 0.0, 0.8333, 0.167], ["Si", 0.0, 0.3333, 0.167], ["C", 1.0, 0.5, 0.1808], ["C", 0.1667, 0.8333, 0.1808], ["C", 0.0, 0.0, 0.1808], ["C", 0.1667, 0.3333, 0.1808], ["C", 0.3333, 0.6667, 0.1808], ["C", 0.3333, 0.1667, 0.1808], ["C", 0.5, 0.5, 0.1808], ["C", 0.6667, 0.8333, 0.1808], ["C", 0.5, 1.0, 0.1808], ["C", 0.6667, 0.3333, 0.1808], ["C", 0.8333, 0.6667, 0.1808], ["C", 0.8333, 0.1667, 0.1808], ["Si", 1.0, 0.5, 0.2226], ["Si", 0.1667, 0.8333, 0.2226], ["Si", 0.0, 0.0, 0.2226], ["Si", 0.1667, 0.3333, 0.2226], ["Si", 0.3333, 0.6667, 0.2226], ["Si", 0.3333, 0.1667, 0.2226], ["Si", 0.5, 0.5, 0.2226], ["Si", 0.6667, 0.8333, 0.2226], ["Si", 0.5, 1.0, 0.2226], ["Si", 0.6667, 0.3333, 0.2226], ["Si", 0.8333, 0.6667, 0.2226], ["Si", 0.8333, 0.1667, 0.2226], ["C", 0.1667, 0.6667, 0.2366], ["C", 0.3333, 0.0, 0.2366], ["C", 0.1667, 0.1667, 0.2366], ["C", 0.3333, 0.5, 0.2366], ["C", 0.5, 0.8333, 0.2366], ["C", 0.5, 0.3333, 0.2366], ["C", 0.6667, 0.6667, 0.2366], ["C", 0.8333, 0.0, 0.2366], ["C", 0.6667, 0.1667, 0.2366], ["C", 0.8333, 0.5, 0.2366], ["C", 0.0, 0.8333, 0.2366], ["C", 0.0, 0.3333, 0.2366], ["H", 0.1667, 0.6667, 0.2602], ["H", 0.3333, 0.0, 0.2602], ["H", 0.1667, 0.1667, 0.2602], ["H", 0.3333, 0.5, 0.2602], ["H", 0.5, 0.8333, 0.2602], ["H", 0.5, 0.3333, 0.2602], ["H", 0.6667, 0.6667, 0.2602], ["H", 0.8333, 0.0, 0.2602], ["H", 0.6667, 0.1667, 0.2602], ["H", 0.8333, 0.5, 0.2602], ["H", 0.0, 0.8333, 0.2602], ["H", 0.0, 0.3333, 0.2602], ["O", 0.1606, 0.6988, 0.7837], ["O", 0.5121, 0.2878, 0.9111], ["Lu", 0.5376, 0.2067, 0.7368], ["Lu", 0.8079, 0.8404, 0.6713], ["O", 0.3266, 0.9278, 0.6798], ["Lu", 0.1536, 0.2872, 0.8713], ["O", 0.1893, 0.3453, 0.9638], ["Si", 0.4785, 0.6357, 0.7066], ["O", 0.3051, 0.9507, 0.9106], ["O", 0.9786, 0.8817, 0.844], ["O", 0.5161, 0.2115, 0.6859], ["Si", 0.0799, 0.2771, 0.7664], ["O", 0.6265, 0.6521, 0.6917], ["O", 0.9964, 0.5048, 0.6409], ["O", 0.1502, 0.642, 0.6858], ["O", 0.8493, 0.1869, 0.9641], ["O", 0.9943, 0.0053, 0.6446], ["O", 0.3323, 0.1391, 0.6409], ["O", 0.4575, 0.8212, 0.9171], ["Si", 0.3022, 0.7994, 0.9023], ["O", 0.4595, 0.7801, 0.7053], ["O", 0.6709, 0.1765, 0.9154], ["O", 0.797, 0.4646, 0.9112], ["O", 0.3318, 0.7162, 0.6414], ["O", 0.9818, 0.8156, 0.902], ["Lu", 0.7239, 0.1624, 0.6718], ["O", 0.6081, 0.5763, 0.8162], ["Lu", 0.264, 0.9183, 0.7789], ["Lu", 0.488, 0.8389, 0.8383], ["Si", 0.4816, 0.8275, 0.9524], ["O", 0.1619, 0.6496, 0.9112], ["O", 0.4356, 0.9642, 0.8101], ["O", 0.8002, 0.6571, 0.6431], ["Lu", 0.6505, 0.467, 0.6736], ["O", 0.8569, 0.6973, 0.7397], ["O", 0.4681, 0.1806, 0.8438], ["O", 0.1364, 0.0884, 0.8881], ["Si", 0.995, 0.5028, 0.6767], ["Si", 1.0, 0.9358, 0.8786], ["O", 0.6602, 0.0295, 0.8642], ["O", 0.1402, 0.4488, 0.7676], ["O", 0.321, 0.1668, 0.963], ["Si", 0.8102, 0.2743, 0.7884], ["O", 0.9081, 0.1913, 0.7837], ["Lu", 0.041, 0.1646, 0.6855], ["Lu", 0.1595, 0.9967, 0.9363], ["O", 0.1473, 0.8091, 0.6402], ["O", 0.6646, 0.8456, 0.6409], ["Lu", 0.4906, 0.1019, 0.8846], ["Si", 0.0566, 0.5401, 0.773], ["Lu", 0.5932, 0.7109, 0.7744], ["Si", 0.5106, 0.1424, 0.8128], ["Si", 0.8468, 0.5513, 0.7268], ["O", 0.2743, 0.2632, 0.6858], ["Si", 0.4506, 0.5527, 0.8309], ["Si", 0.32, 0.3974, 0.6646], ["Lu", 0.792, 0.0712, 0.7388], ["O", 0.9379, 0.3408, 0.6881], ["Si", 0.487, 0.9057, 0.7285], ["O", 0.6772, 0.4301, 0.7244], ["Lu", 0.9783, 0.0194, 0.8038], ["O", 0.3667, 0.9459, 0.739], ["O", 0.3402, 0.83, 0.8677], ["O", 0.5242, 0.6617, 0.8601], ["O", 0.5169, 0.0424, 0.6413], ["O", 0.7379, 0.8918, 0.8276], ["O", 0.9701, 0.5299, 0.7422], ["O", 0.6417, 0.8498, 0.962], ["O", 0.0058, 0.5054, 0.9634], ["O", 0.9227, 0.4418, 0.7958], ["O", 0.9813, 0.2562, 0.9033], ["Lu", 0.3858, 0.3633, 0.9364], ["O", 0.6603, 0.3317, 0.9622], ["O", 0.6872, 0.3389, 0.6416], ["O", 0.9964, 0.0071, 0.9619], ["O", 0.6876, 0.2067, 0.8131], ["O", 0.4521, 0.173, 0.7816], ["O", 0.4759, 0.5861, 0.7401], ["O", 0.6057, 0.0629, 0.7143], ["O", 0.1518, 0.2068, 0.7859], ["O", 0.3127, 0.4038, 0.8382], ["O", 0.9536, 0.1437, 0.8421], ["O", 0.5756, 0.8898, 0.7564], ["O", 0.346, 0.5311, 0.685], ["O", 0.9834, 0.9425, 0.7108], ["Lu", 0.1151, 0.4369, 0.9311], ["Si", 0.6683, 0.3229, 0.9264], ["O", 0.03, 0.2133, 0.7334], ["O", 0.2781, 0.4214, 0.9056], ["O", 0.4869, 0.9745, 0.9647], ["O", 0.8563, 0.1709, 0.6389], ["O", 0.8084, 0.0318, 0.6926], ["Si", 0.4134, 0.0839, 0.6631], ["Lu", 0.9603, 0.6426, 0.9336], ["Lu", 0.8069, 0.0884, 0.9248], ["O", 0.8381, 0.9389, 0.8824], ["O", 0.1473, 0.8286, 0.9631], ["O", 0.4687, 0.458, 0.6432], ["O", 0.8336, 0.6704, 0.9641], ["O", 0.83, 0.9037, 0.7627], ["Lu", 0.7352, 0.7095, 0.8516], ["O", 0.4286, 0.6604, 0.8075], ["O", 0.0705, 0.9236, 0.7692], ["O", 0.7366, 0.2396, 0.7561], ["Si", 0.2441, 0.7712, 0.6627], ["Si", 0.7995, 0.0206, 0.8544], ["Si", 0.948, 0.8739, 0.7434], ["O", 0.1781, 0.3476, 0.6427], ["O", 0.882, 0.5565, 0.6904], ["O", 0.5111, 0.5217, 0.9645], ["O", 0.3459, 0.6787, 0.9654]]}, "structure_after_r2scan": {"lattice_angstrom": [[9.228, 5.328, 0.0], [-9.228, 5.328, 0.0], [0.0, 0.0, 45.239]], "sites_fractional": [["Si", 0.9973, 0.4994, 0.6051], ["Si", 0.1595, 0.8267, 0.6044], ["Si", 0.9974, 0.9997, 0.608], ["Si", 0.1667, 0.3362, 0.6049], ["Si", 0.3329, 0.6757, 0.606], ["Si", 0.3317, 0.1589, 0.605], ["Si", 0.4952, 0.4929, 0.6057], ["Si", 0.6654, 0.8339, 0.6065], ["Si", 0.5032, 0.0041, 0.6044], ["Si", 0.6717, 0.332, 0.6058], ["Si", 0.8259, 0.6618, 0.6074], ["Si", 0.8384, 0.1648, 0.6045], ["C", 0.1639, 0.6638, 0.5909], ["C", 0.3307, 0.9944, 0.5913], ["C", 0.1669, 0.1669, 0.5932], ["C", 0.334, 0.5044, 0.5932], ["C", 0.5007, 0.8362, 0.592], ["C", 0.4999, 0.3289, 0.5924], ["C", 0.6609, 0.6624, 0.5928], ["C", 0.8338, 0.9974, 0.5914], ["C", 0.6705, 0.167, 0.5913], ["C", 0.8325, 0.5006, 0.5918], ["C", 0.9947, 0.8315, 0.5932], ["C", 0.0017, 0.335, 0.5914], ["Si", 0.1661, 0.6659, 0.5497], ["Si", 0.3328, 0.9986, 0.5497], ["Si", 0.166, 0.1661, 0.5506], ["Si", 0.3338, 0.5015, 0.5504], ["Si", 0.5003, 0.834, 0.5502], ["Si", 0.5004, 0.3327, 0.5503], ["Si", 0.6656, 0.6657, 0.5507], ["Si", 0.8335, 0.999, 0.5502], ["Si", 0.6676, 0.1667, 0.5498], ["Si", 0.8331, 0.5005, 0.5502], ["Si", 0.9981, 0.8328, 0.5508], ["Si", 0.0004, 0.3338, 0.5499], ["C", 0.1667, 0.5, 0.5363], ["C", 0.3333, 0.8333, 0.5363], ["C", 0.1667, 1.0, 0.5363], ["C", 0.3333, 0.3333, 0.5363], ["C", 0.5, 0.6667, 0.5363], ["C", 0.5, 0.1667, 0.5363], ["C", 0.6667, 0.5, 0.5363], ["C", 0.8333, 0.8333, 0.5363], ["C", 0.6667, 1.0, 0.5363], ["C", 0.8333, 0.3333, 0.5363], ["C", 0.0, 0.6667, 0.5363], ["C", 0.0, 0.1667, 0.5363], ["Si", 0.1667, 0.5, 0.4945], ["Si", 0.3333, 0.8333, 0.4945], ["Si", 0.1667, 1.0, 0.4945], ["Si", 0.3333, 0.3333, 0.4945], ["Si", 0.5, 0.6667, 0.4945], ["Si", 0.5, 0.1667, 0.4945], ["Si", 0.6667, 0.5, 0.4945], ["Si", 0.8333, 0.8333, 0.4945], ["Si", 0.6667, 1.0, 0.4945], ["Si", 0.8333, 0.3333, 0.4945], ["Si", 0.0, 0.6667, 0.4945], ["Si", 0.0, 0.1667, 0.4945], ["C", 0.1667, 0.6667, 0.4805], ["C", 0.3333, 0.0, 0.4805], ["C", 0.1667, 0.1667, 0.4805], ["C", 0.3333, 0.5, 0.4805], ["C", 0.5, 0.8333, 0.4805], ["C", 0.5, 0.3333, 0.4805], ["C", 0.6667, 0.6667, 0.4805], ["C", 0.8333, 0.0, 0.4805], ["C", 0.6667, 0.1667, 0.4805], ["C", 0.8333, 0.5, 0.4805], ["C", 0.0, 0.8333, 0.4805], ["C", 0.0, 0.3333, 0.4805], ["Si", 0.1667, 0.6667, 0.4388], ["Si", 0.3333, 0.0, 0.4388], ["Si", 0.1667, 0.1667, 0.4388], ["Si", 0.3333, 0.5, 0.4388], ["Si", 0.5, 0.8333, 0.4388], ["Si", 0.5, 0.3333, 0.4388], ["Si", 0.6667, 0.6667, 0.4388], ["Si", 0.8333, 0.0, 0.4388], ["Si", 0.6667, 0.1667, 0.4388], ["Si", 0.8333, 0.5, 0.4388], ["Si", 0.0, 0.8333, 0.4388], ["Si", 0.0, 0.3333, 0.4388], ["C", 1.0, 0.5, 0.425], ["C", 0.1667, 0.8333, 0.425], ["C", 0.0, 0.0, 0.425], ["C", 0.1667, 0.3333, 0.425], ["C", 0.3333, 0.6667, 0.425], ["C", 0.3333, 0.1667, 0.425], ["C", 0.5, 0.5, 0.425], ["C", 0.6667, 0.8333, 0.425], ["C", 0.5, 1.0, 0.425], ["C", 0.6667, 0.3333, 0.425], ["C", 0.8333, 0.6667, 0.425], ["C", 0.8333, 0.1667, 0.425], ["Si", 1.0, 0.5, 0.3831], ["Si", 0.1667, 0.8333, 0.3831], ["Si", 0.0, 0.0, 0.3831], ["Si", 0.1667, 0.3333, 0.3831], ["Si", 0.3333, 0.6667, 0.3831], ["Si", 0.3333, 0.1667, 0.3831], ["Si", 0.5, 0.5, 0.3831], ["Si", 0.6667, 0.8333, 0.3831], ["Si", 0.5, 1.0, 0.3831], ["Si", 0.6667, 0.3333, 0.3831], ["Si", 0.8333, 0.6667, 0.3831], ["Si", 0.8333, 0.1667, 0.3831], ["C", 0.1667, 0.6667, 0.3692], ["C", 0.3333, 0.0, 0.3692], ["C", 0.1667, 0.1667, 0.3692], ["C", 0.3333, 0.5, 0.3692], ["C", 0.5, 0.8333, 0.3692], ["C", 0.5, 0.3333, 0.3692], ["C", 0.6667, 0.6667, 0.3692], ["C", 0.8333, 0.0, 0.3692], ["C", 0.6667, 0.1667, 0.3692], ["C", 0.8333, 0.5, 0.3692], ["C", 0.0, 0.8333, 0.3692], ["C", 0.0, 0.3333, 0.3692], ["H", 0.1667, 0.6667, 0.3455], ["H", 0.3333, 0.0, 0.3455], ["H", 0.1667, 0.1667, 0.3455], ["H", 0.3333, 0.5, 0.3455], ["H", 0.5, 0.8333, 0.3455], ["H", 0.5, 0.3333, 0.3455], ["H", 0.6667, 0.6667, 0.3455], ["H", 0.8333, 0.0, 0.3455], ["H", 0.6667, 0.1667, 0.3455], ["H", 0.8333, 0.5, 0.3455], ["H", 0.0, 0.8333, 0.3455], ["H", 0.0, 0.3333, 0.3455], ["Si", 0.001, 0.4995, 0.0003], ["Si", 0.1623, 0.8308, 0.9998], ["Si", 0.9979, 0.0003, 0.9977], ["Si", 0.172, 0.3347, 0.0003], ["Si", 0.3324, 0.665, 0.0027], ["Si", 0.3316, 0.1667, 0.9999], ["Si", 0.5041, 0.5058, 0.0001], ["Si", 0.666, 0.8363, 0.0002], ["Si", 0.4978, 0.9985, 0.0013], ["Si", 0.6665, 0.3328, 0.9993], ["Si", 0.833, 0.6676, 0.9992], ["Si", 0.8393, 0.1726, 1.0], ["C", 0.1662, 0.6673, 0.0142], ["C", 0.3316, 0.9998, 0.0133], ["C", 0.1651, 0.165, 0.0135], ["C", 0.3355, 0.5009, 0.0148], ["C", 0.5001, 0.8336, 0.0152], ["C", 0.5003, 0.3341, 0.0131], ["C", 0.6689, 0.6716, 0.0137], ["C", 0.8334, 0.0016, 0.0128], ["C", 0.6672, 0.1666, 0.0131], ["C", 0.8326, 0.4991, 0.0134], ["C", 0.9989, 0.8351, 0.0135], ["C", 0.0047, 0.3358, 0.0143], ["Si", 0.1661, 0.6667, 0.0558], ["Si", 0.3325, 0.9999, 0.0555], ["Si", 0.1658, 0.1658, 0.0553], ["Si", 0.3335, 0.4998, 0.056], ["Si", 0.5004, 0.8333, 0.0563], ["Si", 0.4999, 0.3334, 0.0552], ["Si", 0.6673, 0.6679, 0.0554], ["Si", 0.8336, 0.9998, 0.0551], ["Si", 0.6669, 0.1668, 0.0553], ["Si", 0.833, 0.4997, 0.0552], ["Si", 0.9997, 0.834, 0.0551], ["Si", 0.0011, 0.3338, 0.0556], ["C", 0.1667, 0.5, 0.0695], ["C", 0.3333, 0.8333, 0.0695], ["C", 0.1667, 1.0, 0.0695], ["C", 0.3333, 0.3333, 0.0695], ["C", 0.5, 0.6667, 0.0695], ["C", 0.5, 0.1667, 0.0695], ["C", 0.6667, 0.5, 0.0695], ["C", 0.8333, 0.8333, 0.0695], ["C", 0.6667, 1.0, 0.0695], ["C", 0.8333, 0.3333, 0.0695], ["C", 0.0, 0.6667, 0.0695], ["C", 0.0, 0.1667, 0.0695], ["Si", 0.1667, 0.5, 0.1113], ["Si", 0.3333, 0.8333, 0.1113], ["Si", 0.1667, 1.0, 0.1113], ["Si", 0.3333, 0.3333, 0.1113], ["Si", 0.5, 0.6667, 0.1113], ["Si", 0.5, 0.1667, 0.1113], ["Si", 0.6667, 0.5, 0.1113], ["Si", 0.8333, 0.8333, 0.1113], ["Si", 0.6667, 1.0, 0.1113], ["Si", 0.8333, 0.3333, 0.1113], ["Si", 0.0, 0.6667, 0.1113], ["Si", 0.0, 0.1667, 0.1113], ["C", 0.1667, 0.6667, 0.1253], ["C", 0.3333, 0.0, 0.1253], ["C", 0.1667, 0.1667, 0.1253], ["C", 0.3333, 0.5, 0.1253], ["C", 0.5, 0.8333, 0.1253], ["C", 0.5, 0.3333, 0.1253], ["C", 0.6667, 0.6667, 0.1253], ["C", 0.8333, 0.0, 0.1253], ["C", 0.6667, 0.1667, 0.1253], ["C", 0.8333, 0.5, 0.1253], ["C", 0.0, 0.8333, 0.1253], ["C", 0.0, 0.3333, 0.1253], ["Si", 0.1667, 0.6667, 0.167], ["Si", 0.3333, 0.0, 0.167], ["Si", 0.1667, 0.1667, 0.167], ["Si", 0.3333, 0.5, 0.167], ["Si", 0.5, 0.8333, 0.167], ["Si", 0.5, 0.3333, 0.167], ["Si", 0.6667, 0.6667, 0.167], ["Si", 0.8333, 0.0, 0.167], ["Si", 0.6667, 0.1667, 0.167], ["Si", 0.8333, 0.5, 0.167], ["Si", 0.0, 0.8333, 0.167], ["Si", 0.0, 0.3333, 0.167], ["C", 1.0, 0.5, 0.1808], ["C", 0.1667, 0.8333, 0.1808], ["C", 0.0, 0.0, 0.1808], ["C", 0.1667, 0.3333, 0.1808], ["C", 0.3333, 0.6667, 0.1808], ["C", 0.3333, 0.1667, 0.1808], ["C", 0.5, 0.5, 0.1808], ["C", 0.6667, 0.8333, 0.1808], ["C", 0.5, 1.0, 0.1808], ["C", 0.6667, 0.3333, 0.1808], ["C", 0.8333, 0.6667, 0.1808], ["C", 0.8333, 0.1667, 0.1808], ["Si", 1.0, 0.5, 0.2226], ["Si", 0.1667, 0.8333, 0.2226], ["Si", 0.0, 0.0, 0.2226], ["Si", 0.1667, 0.3333, 0.2226], ["Si", 0.3333, 0.6667, 0.2226], ["Si", 0.3333, 0.1667, 0.2226], ["Si", 0.5, 0.5, 0.2226], ["Si", 0.6667, 0.8333, 0.2226], ["Si", 0.5, 1.0, 0.2226], ["Si", 0.6667, 0.3333, 0.2226], ["Si", 0.8333, 0.6667, 0.2226], ["Si", 0.8333, 0.1667, 0.2226], ["C", 0.1667, 0.6667, 0.2366], ["C", 0.3333, 0.0, 0.2366], ["C", 0.1667, 0.1667, 0.2366], ["C", 0.3333, 0.5, 0.2366], ["C", 0.5, 0.8333, 0.2366], ["C", 0.5, 0.3333, 0.2366], ["C", 0.6667, 0.6667, 0.2366], ["C", 0.8333, 0.0, 0.2366], ["C", 0.6667, 0.1667, 0.2366], ["C", 0.8333, 0.5, 0.2366], ["C", 0.0, 0.8333, 0.2366], ["C", 0.0, 0.3333, 0.2366], ["H", 0.1667, 0.6667, 0.2602], ["H", 0.3333, 0.0, 0.2602], ["H", 0.1667, 0.1667, 0.2602], ["H", 0.3333, 0.5, 0.2602], ["H", 0.5, 0.8333, 0.2602], ["H", 0.5, 0.3333, 0.2602], ["H", 0.6667, 0.6667, 0.2602], ["H", 0.8333, 0.0, 0.2602], ["H", 0.6667, 0.1667, 0.2602], ["H", 0.8333, 0.5, 0.2602], ["H", 0.0, 0.8333, 0.2602], ["H", 0.0, 0.3333, 0.2602], ["O", 0.1618, 0.6748, 0.7845], ["O", 0.5203, 0.2705, 0.912], ["Lu", 0.5373, 0.184, 0.7381], ["Lu", 0.8152, 0.8322, 0.6717], ["O", 0.3241, 0.919, 0.6804], ["Lu", 0.1577, 0.2746, 0.8721], ["O", 0.1954, 0.3428, 0.9643], ["Si", 0.4773, 0.6212, 0.7066], ["O", 0.3029, 0.933, 0.9089], ["O", 0.9928, 0.872, 0.8436], ["O", 0.5131, 0.1974, 0.6866], ["Si", 0.086, 0.2588, 0.7633], ["O", 0.6268, 0.6415, 0.692], ["O", 0.9923, 0.5033, 0.6412], ["O", 0.1465, 0.6363, 0.6861], ["O", 0.8612, 0.1905, 0.9645], ["O", 0.994, 0.0032, 0.6444], ["O", 0.3315, 0.1336, 0.641], ["O", 0.4588, 0.8136, 0.9174], ["Si", 0.3003, 0.7803, 0.902], ["O", 0.4553, 0.7631, 0.7054], ["O", 0.6787, 0.1565, 0.9181], ["O", 0.809, 0.4448, 0.9134], ["O", 0.3289, 0.7076, 0.6419], ["O", 0.9903, 0.8041, 0.9022], ["Lu", 0.7126, 0.148, 0.6719], ["O", 0.6189, 0.5545, 0.8149], ["Lu", 0.2639, 0.8947, 0.7808], ["Lu", 0.4943, 0.8131, 0.8395], ["Si", 0.4822, 0.8248, 0.9528], ["O", 0.1605, 0.6341, 0.9124], ["O", 0.4383, 0.9385, 0.8116], ["O", 0.8006, 0.6486, 0.6434], ["Lu", 0.6494, 0.4578, 0.6738], ["O", 0.8343, 0.6593, 0.7469], ["O", 0.4838, 0.1612, 0.845], ["O", 0.1433, 0.0768, 0.8882], ["Si", 0.9901, 0.5003, 0.6768], ["Si", 0.0089, 0.9225, 0.8784], ["O", 0.663, 0.0068, 0.8651], ["O", 0.1423, 0.4296, 0.7659], ["O", 0.3227, 0.1621, 0.9631], ["Si", 0.8157, 0.25, 0.7881], ["O", 0.9164, 0.1716, 0.7824], ["Lu", 0.0292, 0.1816, 0.679], ["Lu", 0.1662, 0.9898, 0.9364], ["O", 0.1484, 0.8067, 0.6404], ["O", 0.6661, 0.8393, 0.6418], ["Lu", 0.5028, 0.0833, 0.8864], ["Si", 0.0577, 0.5183, 0.7726], ["Lu", 0.5986, 0.6876, 0.7739], ["Si", 0.5189, 0.1169, 0.8139], ["Si", 0.8393, 0.5298, 0.7288], ["O", 0.2598, 0.2494, 0.684], ["Si", 0.4627, 0.529, 0.8306], ["Si", 0.318, 0.3886, 0.6639], ["Lu", 0.7962, 0.0477, 0.7381], ["O", 0.9322, 0.3366, 0.6877], ["Si", 0.4872, 0.8864, 0.7293], ["O", 0.6727, 0.4053, 0.7248], ["Lu", 0.9852, 0.0084, 0.8036], ["O", 0.367, 0.9241, 0.7407], ["O", 0.3377, 0.7949, 0.8674], ["O", 0.5404, 0.6385, 0.8597], ["O", 0.5124, 0.0333, 0.6414], ["O", 0.7476, 0.8781, 0.8278], ["O", 0.9687, 0.513, 0.7425], ["O", 0.644, 0.8498, 0.9623], ["O", 0.0101, 0.502, 0.9643], ["O", 0.9258, 0.4179, 0.7958], ["O", 0.9841, 0.2328, 0.9042], ["Lu", 0.3932, 0.3586, 0.9365], ["O", 0.6594, 0.3225, 0.9631], ["O", 0.6835, 0.3303, 0.6419], ["O", 0.9953, 0.0029, 0.9609], ["O", 0.6955, 0.1763, 0.8131], ["O", 0.4587, 0.1501, 0.7833], ["O", 0.4724, 0.567, 0.7398], ["O", 0.605, 0.0431, 0.7147], ["O", 0.1588, 0.1875, 0.7823], ["O", 0.325, 0.3811, 0.8389], ["O", 0.9588, 0.1311, 0.8425], ["O", 0.5796, 0.8677, 0.7559], ["O", 0.3437, 0.5181, 0.6853], ["O", 0.9565, 0.8894, 0.7131], ["Lu", 0.106, 0.4179, 0.932], ["Si", 0.6755, 0.3045, 0.9279], ["O", 0.0296, 0.1972, 0.7306], ["O", 0.2776, 0.411, 0.9063], ["O", 0.4845, 0.9697, 0.965], ["O", 0.8593, 0.1704, 0.6398], ["O", 0.812, 0.0239, 0.6914], ["Si", 0.4082, 0.0742, 0.6632], ["Lu", 0.963, 0.6345, 0.9346], ["Lu", 0.8203, 0.0662, 0.9287], ["O", 0.847, 0.9222, 0.8821], ["O", 0.149, 0.8239, 0.9635], ["O", 0.4676, 0.4509, 0.6432], ["O", 0.8335, 0.6655, 0.9639], ["O", 0.8303, 0.8846, 0.7653], ["Lu", 0.7526, 0.6934, 0.8493], ["O", 0.437, 0.6367, 0.808], ["O", 0.0657, 0.8931, 0.771], ["O", 0.7389, 0.2165, 0.7561], ["Si", 0.2415, 0.7638, 0.6627], ["Si", 0.8057, 0.0046, 0.8549], ["Si", 0.9366, 0.8382, 0.7464], ["O", 0.1778, 0.3501, 0.642], ["O", 0.8786, 0.5522, 0.6923], ["O", 0.5125, 0.5178, 0.9646], ["O", 0.3483, 0.677, 0.966]]}, "definitions": "The barrier for holes is the channel's valence edge less the insulator's, and that for electrons is the insulator's conduction edge less the channel's. By our own rule, the glass's valence edge passes over one filled level for every 20 anions, which in oxides usually puts it 0.2 to 0.7 eV under the highest, and with nitrogen can put it further. Its conduction edge passes over up to as many empty levels that are spread over fewer than ten atoms.", "run_times": ["r²SCAN and HSE06 on the channel's crystal (8 atoms): 8 s on 16 vCPUs (Intel Xeon).", "melt, quench and vibrations of the glass with PET-MAD, 6 runs (110 atoms): 1,744 to 3,877 s each on 4 vCPUs (AMD EPYC).", "r²SCAN relaxation of the glass in the DFT code, 6 runs (110 atoms): 116 to 485 s each on 16 vCPUs (AMD EPYC, Intel Xeon).", "levels of the glass in the DFT code, once with HSE06 and twice with dielectric-dependent PBE0, 6 runs (110 atoms): 393 to 853 s each on 16 vCPUs (AMD EPYC, Intel Xeon).", "melt and quench of the insulator on the channel with PET-MAD, 10 runs (279 atoms): 1,204 to 2,009 s each on 16 vCPUs (AMD EPYC).", "r²SCAN relaxation of the stack in the DFT code, 10 runs (375 atoms): 224 to 654 s each on 16 vCPUs (AMD EPYC, Intel Xeon)."]}